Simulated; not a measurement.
{"formula": "La3AsO6", "space_group": "Cmc2_1", "property": "piezoelectric response", "method": {"name": "r²SCAN, from the Berry phases and stresses of strained cells, the Born charges and the vibrations at Γ, at 0 K", "program": "dft", "known_error": "In our tests of r²SCAN on three crystals like wurtzite, d₃₃ was 2 to 20% from the measured one, and a soft crystal's coefficients, or those whose electrons' and atoms' parts largely cancel, can be much further off."}, "notes": ["The remaining notes are on the crystal's structure and ground state.", "The gap in r²SCAN is typically 20 to 30% too narrow, by our tests."], "values": {"largest_longitudinal_e_C_per_m2": null, "largest_longitudinal_d_pC_per_N": null, "largest_shear_d_pC_per_N": null, "size_of_hydrostatic_d_pC_per_N": null, "largest_longitudinal_g_mV_m_per_N": null, "largest_thickness_coupling_k2_percent": null, "largest_shear_thickness_coupling_k2_percent": null, "largest_clamped_film_e31f_C_per_m2": null, "largest_harvesting_figure_GPa": null, "e_C_per_m2": null, "d_pC_per_N": null}, "structure": {"cell": {"a": 9.345, "b": 11.714, "c": 6.206}, "sites": [["La", "4a", 0, 0.0998, 0], ["La", "8b", 0.197, 0.3913, 0.0396], ["As", "4a", 0, 0.3267, 0.5965], ["O", "4a", 0, 0.2814, 0.1247], ["O", "4a", 0, 0.4549, 0.7615], ["O", "8b", 0.1455, 0.2498, 0.7169], ["O", "8b", 0.1626, 0.0107, 0.2707]], "relaxed_in": "r²SCAN", "starting_structure": "a calculated one from the Alexandria database"}, "ground_state": {"method": "r²SCAN", "program": "dft", "energy_above_hull_meV_per_atom": 43, "magnetic_order": "none"}, "notes_on_the_results": {"notes": ["No reliable coefficients were found. A vibration at Γ is imaginary, at 43i cm⁻¹, so in r²SCAN the crystal would distort, unless zero-point motion or heat holds it. The response to a strain is given only at a minimum. That vibration's kinetic energy is 48% As, 26% La and 26% O. Moving the atoms along the vibration at 43i cm⁻¹ would lower the space group to P2_1."]}, "run_times": {"this_property": ["r²SCAN DFPT Γ-point phonons, permittivity and Born charges with their ground state (20 atoms, 32 k-points, further k-points of its own for the field's response): 92 s on 16 vCPUs (Intel Xeon)."]}}